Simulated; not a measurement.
{"formula": "Ba6TeSe2S3", "space_group": "C2/m", "property": "lattice thermal conductivity", "of": {"temperature_K": 300}, "method": {"name": "the phonons' Boltzmann equation with three-phonon, four-phonon and isotope scattering, and wave-like tunnelling between branches, on forces from r²SCAN+rVV10", "program": "The DFT code, phono3py 4.13 and FourPhonon 1.3, with our own scripts for the force constants", "known_error": "In our test of r²SCAN near 300 K on 44 crystals that are bonded in three dimensions, it lay typically 13% above single crystals' measured values and 50% above polycrystals', and one in ten was off by a factor of 2."}, "notes": ["Te and Se are ordered here on sites with like surroundings, over which a real sample may mix them at random. The conductivity is the ordered model's. Scattering by disorder is left out, so the disordered alloy's may be several times lower, above all where it mixes unlike masses.", "The conductivity is a mean over directions, for the perfect lattice as it is at 0 K, whether or not that survives to this temperature.", "The force constants were fitted to the forces in 118 randomly displaced supercells, with Born charges found by perturbation theory with r²SCAN.", "The strongest bonds set the cubic forces' share, which says little of a loosely held atom.", "The carriers' medians are weighted by the heat that each mode carries, and that of the free path needn't be the product of the other two. These medians follow whichever modes still carry the heat, so more scattering can raise them.", "Branches are counted from the lowest at each wavevector.", "The phonons' mesh has 630 wavevectors, and a listed mode's share of the heat is that of all its equivalent wavevectors together. The modes nearest Γ also stand for the longer waves that the mesh misses, so their shares, and those of the lowest frequencies, depend on the mesh.", "Tunnelling between branches is in the conductivity, and is left out of the shares of the heat and of the medians.", "An element's sites are numbered in the order in which the structure lists them.", "Wavevectors q are in the reciprocal axes of the conventional cell.", "The values leave out spin–orbit coupling.", "The remaining notes are on the crystal's structure and ground state.", "The gap in r²SCAN+rVV10 is typically 20 to 30% too narrow, by our tests.", "With spin–orbit coupling a gap in r²SCAN+rVV10 is usually too narrow, so it needn't be nearer the real one than the gap without."], "structure": {"cell": {"a": 20.253, "b": 4.64, "c": 9.302, "beta": 103.38}, "sites": [["Ba", "4i", 0.1656, 0, 0.5872], ["Ba", "4i", 0.1725, 0, 0.0817], ["Ba", "4i", 0.4982, 0, 0.266], ["Te", "2a", 0, 0, 0], ["Se", "4i", 0.3328, 0, 0.6653], ["S", "2c", 0, 0, 0.5], ["S", "4i", 0.3337, 0, 0.1686]], "relaxed_in": "r²SCAN+rVV10", "starting_structure": "a calculated one from the Alexandria database"}, "values": {"conductivity_W_per_m_K": 3.4, "conductivity_by_axis_W_per_m_K": {"a": 3.5, "b": 3.4, "c": 3.4}, "isotopically_pure_conductivity_W_per_m_K": 3.4, "conductivity_in_100_nm_grains_W_per_m_K": 2.1, "conductivity_by_axis_within_one_100_nm_grain_W_per_m_K": {"a": 2.0, "b": 2.3, "c": 2.1}, "frequency_below_which_heat_is_carried_in_100_nm_grains_cm-1": {"50%": 49, "90%": 92}, "percent_of_heat_by_the_lowest_three_branches_in_100_nm_grains": 56, "lattice_thermal_diffusivity_mm2_per_s": 3.0, "isochoric_heat_capacity_MJ_per_m3_K": 1.14, "heat_carriers": {"median_free_path_nm": 41, "median_speed_km_per_s": 1.8, "median_lifetime_ps": 21, "percent_of_heat_capacity_that_carries_half_the_heat": 1.5}, "frequency_below_which_heat_is_carried_cm-1": {"50%": 37, "90%": 80}, "percent_of_heat_by_frequency_cm-1": {"0 to 10": 2, "10 to 20": 20, "20 to 30": 18, "30 to 40": 13, "40 to 50": 15, "50 to 60": 12, "60 to 70": 6, "70 to 80": 3, "80 to 90": 3, "90 to 100": 4, "over 100": 4}, "percent_of_heat_by_branch": {"1": 37, "2": 18, "3": 15, "4": 6, "5": 5, "6": 2, "7 to 36": 17}, "modes_that_carry_the_most_heat": [{"branch": 1, "at": "q = (0, 1/15, 1/7)", "equivalent_wavevectors": 4, "frequency_cm-1": 13, "speed_km_per_s": 1.8, "lifetime_ps": 390, "percent_of_heat": 3.7}, {"branch": 1, "at": "q = (1/3, 1/15, −1/7)", "equivalent_wavevectors": 4, "frequency_cm-1": 15, "speed_km_per_s": 1.8, "lifetime_ps": 280, "percent_of_heat": 2.8}, {"branch": 2, "at": "q = (1/3, 0, 0)", "equivalent_wavevectors": 2, "frequency_cm-1": 10, "speed_km_per_s": 1.8, "lifetime_ps": 430, "percent_of_heat": 2.7}, {"branch": 1, "at": "q = (1/3, 0, 0)", "equivalent_wavevectors": 2, "frequency_cm-1": 10, "speed_km_per_s": 1.8, "lifetime_ps": 420, "percent_of_heat": 2.5}, {"branch": 1, "at": "q = (0, 1/15, 0)", "equivalent_wavevectors": 2, "frequency_cm-1": 9, "speed_km_per_s": 1.8, "lifetime_ps": 440, "percent_of_heat": 2.4}, {"branch": 1, "at": "q = (1/3, 1/15, 1/7)", "equivalent_wavevectors": 4, "frequency_cm-1": 18, "speed_km_per_s": 1.8, "lifetime_ps": 200, "percent_of_heat": 1.7}, {"branch": 3, "at": "q = (1/3, 0, −1/7)", "equivalent_wavevectors": 2, "frequency_cm-1": 25, "speed_km_per_s": 3.7, "lifetime_ps": 68, "percent_of_heat": 1.6}, {"branch": 2, "at": "q = (0, 1/15, 1/7)", "equivalent_wavevectors": 4, "frequency_cm-1": 14, "speed_km_per_s": 2.2, "lifetime_ps": 100, "percent_of_heat": 1.5}], "heat_capacity_weighted_anharmonic_linewidth_percent_of_frequency": 1.9, "cubic_forces_at_classical_thermal_displacements_percent_of_harmonic": 19, "four_phonon_percent_of_heat_carrying_phonons_scattering": 7, "tunnelling_percent_of_conductivity": 5}, "ground_state": {"method": "r²SCAN+rVV10", "program": "dft", "energy_above_hull_meV_per_atom": 21, "magnetic_order": "none"}, "notes_on_the_results": {"notes": ["The conductivity would be 9% higher without four-phonon scattering, and 1% lower in the relaxation-time approximation.", "Our own correction for the longest sound waves, which phono3py's mesh samples poorly, gives 10% of the conductivity.", "The grains' walls are taken to scatter every phonon. The conductivity in grains includes 0.16 W/(m K) of tunnelling, which was calculated again with the walls' scattering added to the modes' widths. The values by axis within one grain include tunnelling.", "Tunnelling isn't calculated again for the mean values without four-phonon scattering and with one isotope of each element, but is held at 0.16 W/(m K).", "By the fitted force constants, the lowest optical mode at Γ is 46 cm⁻¹, moving the atoms mostly along c, with 65% of its kinetic energy on Ba (37% on Ba3 and 14% on Ba1) and 23% on Te; and the lowest mode of the waves that double the cell, at the zone-boundary point q = (1, 0, 0), is 29 cm⁻¹, moving the atoms mostly along c, with 74% of its kinetic energy on Ba (38% on Ba1 and 36% on Ba2) and 19% on Se. Under 40 cm⁻¹ the fit can be off by tens of cm⁻¹, and can hide a weak instability. A mode can be low because its atoms are heavy, so these shares needn't show which atom is held most loosely.", "A separate calculation of its harmonic spectrum, by frozen waves, found no imaginary mode at its own wavevectors."]}, "run_times": {"this_property": ["Drawing of randomly displaced supercells: 2 s on 4 vCPUs (AMD EPYC).", "r²SCAN+rVV10 single point, 122 runs: from 10 s (48 atoms, 4 k-points) to 41 s (60 atoms, 9 k-points) on 16 vCPUs, summing to 34 min.", "r²SCAN DFPT permittivity and Born charges with their ground state (12 atoms, 36 k-points, further k-points of its own for the field's response): 45 s on 16 vCPUs (AMD EPYC).", "phono3py and FourPhonon, phonon Boltzmann transport with three-phonon scattering and randomly sampled four-phonon processes, after a fit of force constants to given forces (12 atoms, 630 three-phonon q-points): 5.0 min on 16 vCPUs (AMD EPYC).", "Together these used 11 vCPU-hours."]}}